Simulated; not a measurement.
{"formula": "Bi2WO6", "space_group": "Aea2", "property": "lattice thermal conductivity", "of": {"temperature_K": 300}, "method": {"name": "harmonic phonons by finite displacements in r²SCAN", "program": "Our DFT code for the forces and phonopy 4.13 for the interpolation, with our own scripts for the force constants and sums", "known_error": "In our tests of r²SCAN, 11 of 136 crystals with a measured structure had an imaginary mode, and in 7 crystals whose lowest mode was at 20i to 73i cm⁻¹, VASP's lay within 9 cm⁻¹ of it."}, "notes": ["Wavevectors q are in the reciprocal axes of the conventional cell.", "The vibrations are calculated without spin–orbit coupling, which can shift them with such heavy atoms."], "values": {"conductivity_W_per_m_K": null}, "structure": {"cell": {"a": 5.496, "b": 16.562, "c": 5.518}, "sites": [["Bi", "8b", 0.0246, 0.1733, 0], ["W", "4a", 0, 0, 0.463], ["O", "8b", 0.0774, 0.1071, 0.3889], ["O", "8b", 0.2341, 0.2494, 0.7131], ["O", "8b", 0.2434, 0.4795, 0.1703]], "relaxed_in": "r²SCAN", "starting_structure": "a calculated one from the Materials Project"}, "ground_state": {"method": "r²SCAN", "program": "our DFT code", "energy_above_hull_meV_per_atom": 0, "magnetic_order": "none"}, "notes_on_the_results": {"notes": ["No conductivity was calculated, since the Boltzmann equation needs every phonon to be real.", "There are imaginary modes at 2 of the 6 wavevectors that were calculated. The lowest calculated mode is 37i cm⁻¹ at the zone-boundary point q = (0, 0, 1). It has 90% of its kinetic energy on O. O moves furthest. So the crystal would distort at 0 K, unless zero-point motion prevents it. Heat can make such a structure stable, which harmonic phonons can't show.", "The remaining notes are on the crystal's structure and ground state.", "Without spin–orbit coupling, a wide gap in r²SCAN of an oxide of Bi is typically within about 10% of the measured edge of absorption."]}, "run_times": {"this_property": ["Our DFT code, r²SCAN single point (18 atoms, 96 k-points): 17 s on 4 vCPUs (AMD EPYC).", "Our DFT code, r²SCAN single point, 124 runs: from 9 s (18 atoms, 96 k-points) to 62 s (36 atoms, 48 k-points) on 16 vCPUs, summing to 52 min.", "Our DFT code, r²SCAN DFPT permittivity and Born charges with their ground state (18 atoms, 75 k-points, 144-point k-mesh for the field's response in a reduced basis): 3.1 min on 16 vCPUs (AMD EPYC).", "phonopy, phonon spectrum and thermal properties from given force constants (18 atoms): 13 s on 4 vCPUs (Intel Xeon).", "phonopy, phonon density of states from given force constants (18 atoms): 4 s on 4 vCPUs (Intel Xeon).", "Together these used 15 vCPU-hours."]}}